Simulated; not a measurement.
{"formula": "C9H8O", "space_group": "P2_1/c", "property": "band gap", "method": {"name": "HSE06, without phonons or spin–orbit coupling, but for the values that name the coupling", "program": "dft", "known_error": ""}, "notes": ["HSE06's band edges were sought on its k-mesh, at points where the ground state's bands lie at or near their edges, and where its own levels pointed to a narrower gap. So a place that symmetry doesn't fix is usually taken from those bands, and is only rough.", "Coordinates of k are in the reciprocal axes of the conventional cell."], "structure": {"cell": {"a": 5.85, "b": 12.489, "c": 9.103, "beta": 93.34}, "sites": [["C", "4e", 0.0432, 0.1268, 0.4379], ["C", "4e", 0.076, 0.6055, 0.3629], ["C", "4e", 0.0967, 0.1374, 0.5946], ["C", "4e", 0.1422, 0.076, 0.1926], ["C", "4e", 0.1749, 0.657, 0.1198], ["C", "4e", 0.2009, 0.0864, 0.3415], ["C", "4e", 0.2339, 0.6465, 0.2689], ["C", "4e", 0.3032, 0.1261, 0.6671], ["C", "4e", 0.3231, 0.1388, 0.825], ["H", "4e", 0.047, 0.6572, 0.8396], ["H", "4e", 0.1255, 0.5975, 0.4788], ["H", "4e", 0.1594, 0.1555, 0.8763], ["H", "4e", 0.2669, 0.0446, 0.1202], ["H", "4e", 0.2958, 0.6915, 0.0472], ["H", "4e", 0.3702, 0.0624, 0.3837], ["H", "4e", 0.4022, 0.6701, 0.3136], ["H", "4e", 0.4588, 0.1086, 0.6122], ["O", "4e", 0.4977, 0.6328, 0.5991]], "relaxed_in": "r²SCAN+rVV10", "starting_structure": "a measured one from the Crystallography Open Database"}, "values": {"band_gap_eV": 3.47, "gap_type": "indirect", "valence_top_at": "Γ", "conduction_bottom_at": "zone-boundary point k = (0.5, 0, 0)", "least_direct_gap_eV": 3.56, "least_direct_gap_at": "near k = (0.37, 0.01, −0.14)", "band_gap_with_spin_orbit_eV": 3.47}, "ground_state": {"method": "r²SCAN+rVV10", "program": "dft", "energy_above_hull_meV_per_atom": 209, "band_gap_eV": 2.67, "magnetic_order": "none"}, "notes_on_the_results": {"notes": ["Spin–orbit coupling doesn't change the gap in r²SCAN on this structure, and so is taken not to change HSE06's.", "The remaining notes are on the crystal's structure and ground state.", "Its volume ends 7% smaller than in the measured structure from which it began. The calculation leaves out thermal and zero-point expansion."]}, "run_times": {"this_property": ["HSE06 single point with band energies (72 atoms, 20 k-points, bands at 7 k-points): 65 s on 32 vCPUs (Intel Xeon).", "r²SCAN single point, 2 runs (72 atoms): 10 s (20 k-points) and 27 s (60 k-points) on 16 vCPUs (Intel Xeon).", "r²SCAN single point with band energies, 2 runs (72 atoms, 20 k-points): 17 s (bands at 64 k-points) and 22 s (bands at 38 k-points) on 16 vCPUs.", "r²SCAN+SOC single point with band energies (72 atoms, 20 k-points, with a search for the band edges over many further k-points): 56 s on 16 vCPUs (Intel Xeon).", "Together these used 70 vCPU-minutes.", "Of these, the runs added for a study of the band edges with spin–orbit coupling (methods run: r²SCAN, r²SCAN+SOC) used 35 vCPU-minutes.", "A calculation may also rest on runs that weren't added for it."]}}